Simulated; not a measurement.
{"formula": "GeSi3", "space_group": "P-4m2", "property": "a dopant's or impurity's charge states, levels and formation energy", "of": {"defect": "Pt on Si's site", "site": ["Si", "1c", 0.5, 0.5, 0.5]}, "series": ["Guests on Si's site in GeSi3 (P-4m2)", "Pt on Si's site in different crystals"], "results": {"r²SCAN": {"method": {"name": "r²SCAN supercell at one k-point, searched from several starting structures in PBEsol, corrected for its size, and set against HSE06's band edges, with the energies of the states that are stable or nearly so from a larger supercell of 96 atoms at four k-points", "program": "VASP 6.6.1 for the supercells and the alignment of the band edges, and our DFT code for the host's permittivities, gap in HSE06 and competing phases, with our own scripts for the search, the relaxations and the size correction", "known_error": "As it's run here, against 33 measured levels of 4d and 5d metals on a site (21 in Si or Ge), this method was 0.18 eV off on average, or 14% of the gap (35% at worst), and mostly too high, where guessing mid-gap is 26% off. Any that it didn't find in the gap (5) count as at its edge. That passed our mark. For impurities of all sorts it missed our pass mark in Ge, since it lacked over a fifth of the levels and it often mistook the change from one guest to another: 29 levels were 24% of the gap off on average, and mostly too high. The tests of the method as it's run here weren't blind: the calculation, and our rules for which values count, were refined after results on those cases had been seen, though nothing was fitted to them. Formation energies were checked only for 8 interstitial 3d metals in Si, and were 0.43 eV (16%) from measured ones on average, and mostly too low.", "formation_energies": "They are VASP's, all shifted by under 0.01 eV, which is our DFT code's difference from it on single points at a charge of 0, each with its own elements. That is because VASP's PAW files here are lighter."}, "values": {"host_band_gap_in_HSE06_eV": 0.92, "stable_charges": [2, 1, 0, -1], "transition_levels": [{"charges": "+2/+1", "above_valence_band_eV": 0.03, "below_conduction_band_eV": 0.89}, {"charges": "+1/0", "below_conduction_band_eV": 0.59}, {"charges": "0/-1", "above_valence_band_eV": 0.72, "below_conduction_band_eV": 0.21}], "formation_energy_with_fermi_level_at_valence_band_top_eV": {"+2": 1.29, "+1": 1.32, "0": 1.66, "-1": 2.37, "-2": 3.65}, "formation_energy_with_fermi_level_in_mid_gap_eV": 1.66, "growth_for_these_energies": {"favours_the_defect": "most", "chemical_potentials_from_elements_at_0_K_eV": {"Pt": -1.38, "Si": 0.0}, "in_equilibrium_with": ["the phases into which the crystal would decompose, in its place", "elemental Si", "solid PtSi from the Materials Project"]}, "unpaired_electrons": {"+2": 0, "+1": 1, "0": 0, "-1": 1}, "capture_of_a_carrier": {"check_of_the_relaxation_energy": {"method": "r²SCAN in VASP, on its own structures, corrected for each cell's size", "in_the_first_supercell_at_one_k_point_eV": 0.19, "in_96_atoms_with_four_k_points_eV": 0.11, "note": "If the defect's level is nearly degenerate, those four can hide a real Jahn–Teller distortion, and that cell's value may itself be too low."}, "doubt": "In r²SCAN a larger supercell with four k-points makes the relaxation energy 42% lower. If the defect's level is nearly degenerate, those four can hide a real Jahn–Teller distortion, and that cell's value may itself be too low. Neither cell's value is known to be right. This capture's own is the first cell's, so it and the distance, Huang–Rhys factor, barrier and emission that go with it can't be trusted. The zero-phonon line doesn't depend on it.", "charge_before": 1, "captures": "electron", "zero_phonon_line_eV": 0.59, "relaxation_energy_eV": 0.19, "mean_phonon_energy_meV": 30, "huang_rhys_factor": null, "classical_barrier_to_nonradiative_capture_eV": null, "emission_peak_if_radiative_eV": null, "emission_width_at_300_K_eV": null}}, "bader_charges": {"method": "Bader's partition of r²SCAN's density in our DFT code, on VASP's structures and spins, in units of e. They are usually much smaller than formal charges.", "doubt": "For this defect, or for many in silicon, our DFT code warned of the partition, or left some electrons in basins without a nucleus. So all these charges may be far off.", "by_the_cell's_charge": {"+2": {"guest": -1.64, "atom_that_it_replaces": 0.05, "nearest_neighbours": [{"element": "Si", "count": 4, "mean_charge": 0.57, "in_the_perfect_crystal": 0.17}]}, "+1": {"guest": -1.75, "atom_that_it_replaces": 0.05, "nearest_neighbours": [{"element": "Si", "count": 4, "mean_charge": 0.6, "in_the_perfect_crystal": 0.17}]}, "0": {"guest": -1.87, "atom_that_it_replaces": 0.05, "nearest_neighbours": [{"element": "Si", "count": 4, "mean_charge": 0.64, "in_the_perfect_crystal": 0.17}]}, "−1": {"guest": -1.97, "atom_that_it_replaces": 0.05, "nearest_neighbours": [{"element": "Si", "count": 4, "mean_charge": 0.71, "in_the_perfect_crystal": 0.17}]}}}, "second_code": {"method": "Our DFT code repeated the stable states in r²SCAN as single points on VASP's structures and spins, with its own PAW files and its own energies of the elements. It then searched each for a lower electronic state, with the spin free and the atoms held. The structures, the band edges, any change in a larger supercell and any hydrogen-like estimate are taken from the first calculation, so those aren't checked.", "levels_above_valence_band": {"(+2/+1)": {"VASP_eV": 0.03, "dft_eV": 0.04, "difference_as_percent_of_the_gap": 1.1}, "(+1/0)": {"dft_eV": 0.34, "difference_as_percent_of_the_gap": 0.4}, "(0/−1)": {"VASP_eV": 0.72, "dft_eV": 0.71}}, "formation_energy_from_the_elements_in_mid_gap": {"VASP_eV": 0.27, "dft_eV": 0.28, "difference_as_percent": 0.7}, "search_by_charge": {"+2": "It found no state more than 0.05 eV lower.", "+1": "It found no state more than 0.05 eV lower.", "0": "It found no state more than 0.05 eV lower.", "−1": "It found no state more than 0.05 eV lower."}}, "g0w0": {"method": "Our DFT code ran G₀W₀ from r²SCAN, without spin–orbit coupling, on the host's own cell, with a k-mesh of 4×4×3, and on the defect's closed shells, with the supercell's 48 sites and one k-point. A closed shell's quasiparticle gives the level with the atoms held, and our own code corrects that for the cell's size, taking its charge as a point. VASP's energy of the relaxation that follows is added where an electron leaves, and subtracted where one arrives. A level that takes several electrons at once is the mean of its steps. These levels weren't converged in the cell's size or checked against measurements, and a d or f level can depend strongly on the functional from which G₀W₀ starts.", "host's_gap_eV": 1.05, "levels": {"(+2/+1)": {"r²SCAN's_level_as_percent_of_HSE06's_gap": 3, "G₀W₀'s_level_above_its_valence_band_eV": -0.02, "as_percent_of_its_gap": -2, "steps": [{"from_charge": 2, "to_charge": 1, "G₀W₀'s_level_with_the_atoms_held_eV": 0.02, "r²SCAN's_relaxation_energy_eV": 0.15, "change_in_a_larger_supercell_eV": 0.11}]}, "(+1/0)": {"r²SCAN's_level_as_percent_of_HSE06's_gap": 36, "as_percent_of_its_gap": 32, "steps": [{"from_charge": 0, "to_charge": 1, "G₀W₀'s_level_with_the_atoms_held_eV": 0.06, "r²SCAN's_relaxation_energy_eV": 0.17, "change_in_a_larger_supercell_eV": 0.1}]}, "(0/−1)": {"r²SCAN's_level_as_percent_of_HSE06's_gap": 77, "G₀W₀'s_level_above_its_valence_band_eV": 0.73, "as_percent_of_its_gap": 69, "steps": [{"from_charge": 0, "to_charge": -1, "G₀W₀'s_level_with_the_atoms_held_eV": 1.08, "r²SCAN's_relaxation_energy_eV": 0.11, "change_in_a_larger_supercell_eV": -0.24}]}}}}, "HSE06": {"method": {"name": "HSE06 supercell at one k-point, with the atoms relaxed from where r²SCAN left them after a search in PBEsol, and corrected for its size, with r²SCAN's changes of energy in a larger supercell of 96 atoms at four k-points", "program": "Our DFT code, after the semilocal runs in VASP 6.6.1, with our own scripts for the search, the relaxations and the size correction", "known_error": "As it's run here, against 33 measured levels of 4d and 5d metals on a site (21 in Si or Ge), this method was 0.12 eV off on average, or 10% of the gap (32% at worst), and mostly too high, where guessing mid-gap is 26% off. Any that it didn't find in the gap (6) count as at its edge. That passed our mark. For impurities of all sorts it missed our pass mark in Ge, since it lacked over a fifth of the levels and it often mistook the change from one guest to another: 30 levels were 24% of the gap off on average, and mostly too high. The tests of the method as it's run here weren't blind: the calculation, and our rules for which values count, were refined after results on those cases had been seen, though nothing was fitted to them."}, "values": {"host_band_gap_eV": 0.91, "stable_charges": [1, 0, -1], "transition_levels": [{"charges": "+1/0", "above_valence_band_eV": 0.22, "below_conduction_band_eV": 0.7}, {"charges": "0/-1", "above_valence_band_eV": 0.68, "below_conduction_band_eV": 0.24}], "capture_of_a_carrier": {"check_of_the_relaxation_energy": {"method": "r²SCAN in VASP, on its own structures, corrected for each cell's size", "in_the_first_supercell_at_one_k_point_eV": 0.11, "in_96_atoms_with_four_k_points_eV": 0.07}, "charge_before": -1, "captures": "hole", "zero_phonon_line_eV": 0.68, "relaxation_energy_eV": 0.14, "mean_phonon_energy_meV": 30, "huang_rhys_factor": 4.6, "classical_barrier_to_nonradiative_capture_eV": 0.51, "emission_peak_if_radiative_eV": 0.54, "emission_width_at_300_K_eV": 0.21}}, "second_code": {"method": "For a random sample, VASP repeated this study in HSE06 with its own PAW files, from the same structures of r²SCAN's, which it relaxed. It shares the host's gap, the step from the supercell's k-point to the valence-band top, the permittivity and r²SCAN's changes in a larger supercell. It tried only the spins that r²SCAN had, and made no search for a lower state.", "levels_above_valence_band": {"(+1/0)": {"dft_eV": 0.21, "VASP_eV": 0.23, "difference_as_percent_of_the_gap": 1.8}, "(0/−1)": {"dft_eV": 0.68, "VASP_eV": 0.69, "difference_as_percent_of_the_gap": 1.8}}, "formation_energy_from_the_elements_in_mid_gap": {"dft_eV": 0.35, "VASP_eV": 0.35, "difference_as_percent": -1.1}}}, "DD-RSH-CAM": {"method": {"name": "DD-RSH-CAM supercell at one k-point, with the atoms relaxed from where r²SCAN left them after a search in PBEsol, and corrected for its size, with r²SCAN's changes of energy in a larger supercell of 96 atoms at four k-points", "program": "Our DFT code, after the semilocal runs in VASP 6.6.1, with our own scripts for the search, the relaxations and the size correction", "known_error": "As it's run here, against 31 measured levels of 4d and 5d metals on a site (21 in Si or Ge), this method was 0.17 eV off on average, or 13% of the gap (32% at worst), and mostly too high, where guessing mid-gap is 25% off. Any that it didn't find in the gap (6) count as at its edge. That passed our mark. It gave no value for 2 more. For impurities of all sorts it missed our pass mark in Ge, since it lacked over a fifth of the levels and it often mistook the change from one guest to another: 30 levels were 23% of the gap off on average, and mostly too high. The tests of the method as it's run here weren't blind: the calculation, and our rules for which values count, were refined after results on those cases had been seen, though nothing was fitted to them."}, "values": {"host_band_gap_eV": 0.86, "stable_charges": [1, 0, -1], "transition_levels": [{"charges": "+1/0", "above_valence_band_eV": 0.22, "below_conduction_band_eV": 0.65}, {"charges": "0/-1", "above_valence_band_eV": 0.68, "below_conduction_band_eV": 0.18}], "capture_of_a_carrier": {"check_of_the_relaxation_energy": {"method": "r²SCAN in VASP, on its own structures, corrected for each cell's size", "in_the_first_supercell_at_one_k_point_eV": 0.19, "in_96_atoms_with_four_k_points_eV": 0.11, "note": "If the defect's level is nearly degenerate, those four can hide a real Jahn–Teller distortion, and that cell's value may itself be too low."}, "doubt": "In r²SCAN a larger supercell with four k-points makes the relaxation energy 42% lower. If the defect's level is nearly degenerate, those four can hide a real Jahn–Teller distortion, and that cell's value may itself be too low. Neither cell's value is known to be right. This capture's own is the first cell's, so it and the distance, Huang–Rhys factor, barrier and emission that go with it can't be trusted. The zero-phonon line doesn't depend on it.", "charge_before": 1, "captures": "electron", "zero_phonon_line_eV": 0.65, "relaxation_energy_eV": 0.19, "mean_phonon_energy_meV": 29, "huang_rhys_factor": null, "classical_barrier_to_nonradiative_capture_eV": null, "emission_peak_if_radiative_eV": null, "emission_width_at_300_K_eV": null}}, "second_code": {"method": "For a random sample, VASP repeated this study in DD-RSH-CAM with its own PAW files, from the same structures of r²SCAN's, which it relaxed. It shares the host's gap, the step from the supercell's k-point to the valence-band top, the permittivity and r²SCAN's changes in a larger supercell. It tried only the spins that r²SCAN had, and made no search for a lower state.", "levels_above_valence_band": {"(+1/0)": {"dft_eV": 0.22, "VASP_eV": 0.27, "difference_as_percent_of_the_gap": 5.9}, "(0/−1)": {"dft_eV": 0.68, "VASP_eV": 0.68, "difference_as_percent_of_the_gap": 0.0}}}}}, "formation_energy_from_the_elements_in_mid_gap": {"about": "The guest comes from its element at 0 K, and any atom that it replaces returns to its own, so no compound limits their chemical potentials. The Fermi level is in the middle of HSE06's gap, and each method has its own lowest charge there. The elements have r²SCAN's structures and magnetic orders in each method, but for weak moments and moves worth under 0.05 eV, and any change that r²SCAN found in a larger supercell is added in each. Unless it's noted otherwise, the r²SCAN and rev-vdW-DF2 values are VASP's, shifted by our DFT code's difference from it on single points in r²SCAN. The HSE06 value comes from the same code and supercells as its levels, with no dispersion forces. The rev-vdW-DF2 value comes from single points in VASP on r²SCAN's structures and spins, at each charge within 0.5 eV of the lowest in r²SCAN. HSE06's and rev-vdW-DF2's formation energies haven't been checked against measurements. HSE06's value rests on elemental Pt, and a hybrid is poorly suited to a metal with partly filled d bands.", "r²SCAN": {"program": "VASP, shifted towards our DFT code", "charge": 0, "energy_eV": 0.28}, "HSE06": {"program": "our DFT code", "charge": 0, "energy_eV": 0.35, "by_charge_with_fermi_level_at_valence_band_top_eV": {"+1": 0.14, "0": 0.35, "−1": 1.03}}, "rev-vdW-DF2": {"program": "VASP, shifted towards our DFT code", "charge": 0, "energy_eV": 0.25}, "agreement": {"on_the_sign": "they agree", "spread_eV": 0.1, "spread_as_percent_of_the_mean_size": 34}}, "explaining_quantities": {"about": "These are for the first supercell, and the charges that came out stable, except those whose energy is only an estimate. Each functional relaxes from the last one's structure, and stops once it's predicted to gain under 8 meV more (16 in r²SCAN, after its first step), so distances may be a few hundredths of an Å off its own minimum, or still the last one's. One k-point can split bonds that should be equal, by as much as 6% for a soft centre in a narrow gap, and so a splitting of that size doesn't show a real distortion. A guest's move off its site may be false too. Orbitals are Kohn–Sham ones at the supercell's one k-point, which misses the band edges, and count from that functional's own valence-band top with no correction for the cell's charge, so they aren't transition levels. The nearest atoms needn't all be bonded.", "host_band_edges_on_r²SCAN's_structure_with_the_mean_potentials_aligned": {"r²SCAN": {"valence_band_top_eV": 0.0, "conduction_band_bottom_eV": 0.57}, "HSE06": {"valence_band_top_eV": -0.23, "conduction_band_bottom_eV": 0.69}}, "host_static_permittivity_in_r²SCAN_principal_values": [12.4, 12.4, 12.4], "r²SCAN": {"moments_and_shares": "within VASP's atomic spheres", "nearest_atoms_of_the_replaced_atom_Å": {"Si": [2.36, 2.36, 2.36, 2.36]}, "by_charge": {"+2": {"nearest_atoms_Å": {"Si": [2.35, 2.36, 2.37, 2.38]}, "guest_off_its_site_Å": 0.08, "largest_move_of_a_host_atom_Å": 0.08, "the_cell's_moment_μB": 0, "highest_filled_orbital": {"eV": -0.59, "percent_on_the_guest": 10}, "lowest_empty_orbital": {"eV": 0.2, "percent_on_the_guest": 35}}, "+1": {"nearest_atoms_Å": {"Si": [2.34, 2.35, 2.36, 2.36]}, "guest_off_its_site_Å": 0.05, "largest_move_of_a_host_atom_Å": 0.1, "the_cell's_moment_μB": 1, "moment_on_the_guest_μB": 0.18, "highest_filled_orbital": {"eV": -0.13, "percent_on_the_guest": 31}, "lowest_empty_orbital": {"eV": 0.3, "percent_on_the_guest": 36}}, "0": {"nearest_atoms_Å": {"Si": [2.32, 2.32, 2.34, 2.35]}, "guest_off_its_site_Å": 0.19, "largest_move_of_a_host_atom_Å": 0.21, "the_cell's_moment_μB": 0, "highest_filled_orbital": {"eV": -0.04, "percent_on_the_guest": 30}, "lowest_empty_orbital": {"eV": 0.72, "percent_on_the_guest": 33}}, "-1": {"nearest_atoms_Å": {"Si": [2.32, 2.32, 2.32, 2.33]}, "guest_off_its_site_Å": 0.16, "largest_move_of_a_host_atom_Å": 0.16, "the_cell's_moment_μB": 1, "moment_on_the_guest_μB": 0.19, "highest_filled_orbital": {"eV": 0.48, "percent_on_the_guest": 34}, "lowest_empty_orbital": {"eV": 0.83, "percent_on_the_guest": 35}}}}, "HSE06": {"moments_and_shares": "Hirshfeld's and Voronoi's, in our DFT code", "nearest_atoms_of_the_replaced_atom_Å": {"Si": [2.36, 2.36, 2.36, 2.36]}, "by_charge": {"+1": {"no_atom_moved_in_this_functional": true, "nearest_atoms_Å": {"Si": [2.34, 2.35, 2.36, 2.36]}, "guest_off_its_site_Å": 0.05, "largest_move_of_a_host_atom_Å": 0.1, "the_cell's_moment_μB": 1, "moment_on_the_guest_μB": 0.24, "highest_filled_orbital": {"eV": -0.14, "percent_on_the_guest": 18}, "lowest_empty_orbital": {"eV": 0.62, "percent_on_the_guest": 20}}, "0": {"nearest_atoms_Å": {"Si": [2.32, 2.32, 2.34, 2.35]}, "guest_off_its_site_Å": 0.22, "largest_move_of_a_host_atom_Å": 0.25, "the_cell's_moment_μB": 0, "highest_filled_orbital": {"eV": -0.15, "percent_on_the_guest": 15}, "lowest_empty_orbital": {"eV": 1.07, "percent_on_the_guest": 19}}, "-1": {"nearest_atoms_Å": {"Si": [2.32, 2.32, 2.32, 2.33]}, "guest_off_its_site_Å": 0.18, "largest_move_of_a_host_atom_Å": 0.18, "the_cell's_moment_μB": 1, "moment_on_the_guest_μB": 0.26, "highest_filled_orbital": {"eV": 0.49, "percent_on_the_guest": 20}, "lowest_empty_orbital": {"eV": 1.17, "percent_on_the_guest": 21}}}}, "DD-RSH-CAM": {"moments_and_shares": "Hirshfeld's and Voronoi's, in our DFT code", "nearest_atoms_of_the_replaced_atom_Å": {"Si": [2.36, 2.36, 2.36, 2.36]}, "by_charge": {"+1": {"nearest_atoms_Å": {"Si": [2.34, 2.34, 2.35, 2.36]}, "guest_off_its_site_Å": 0.06, "largest_move_of_a_host_atom_Å": 0.12, "the_cell's_moment_μB": 1, "moment_on_the_guest_μB": 0.22, "highest_filled_orbital": {"eV": -0.15, "percent_on_the_guest": 16}, "lowest_empty_orbital": {"eV": 0.59, "percent_on_the_guest": 19}}, "0": {"nearest_atoms_Å": {"Si": [2.32, 2.32, 2.33, 2.34]}, "guest_off_its_site_Å": 0.21, "largest_move_of_a_host_atom_Å": 0.25, "the_cell's_moment_μB": 0, "highest_filled_orbital": {"eV": -0.14, "percent_on_the_guest": 14}, "lowest_empty_orbital": {"eV": 1.08, "percent_on_the_guest": 18}}, "-1": {"nearest_atoms_Å": {"Si": [2.31, 2.31, 2.31, 2.32]}, "guest_off_its_site_Å": 0.17, "largest_move_of_a_host_atom_Å": 0.18, "the_cell's_moment_μB": 1, "moment_on_the_guest_μB": 0.25, "highest_filled_orbital": {"eV": 0.5, "percent_on_the_guest": 19}, "lowest_empty_orbital": {"eV": 1.15, "percent_on_the_guest": 19}}}}}, "structure": {"host": {"relaxed_in": "r²SCAN", "relaxed_by": "our DFT code", "cell": {"a": 3.886, "c": 5.493}, "sites": [["Ge", "1a", 0, 0, 0], ["Si", "1c", 0.5, 0.5, 0.5], ["Si", "2g", 0, 0.5, 0.2549]], "starting_structure": "an ordered model of a disordered alloy, made by putting other elements into a structure from the Materials Project or the Crystallography Open Database and relaxing it with the learned potential PET-OMat"}, "defect_in_r²SCAN": {"supercell_vectors_Å": [[-3.886, -7.771, -5.493], [3.886, -7.771, 5.493], [-7.771, 3.886, 5.493]], "the_16_nearest_atoms_from_the_guest_by_charge_Å": {"+2": [["Si", -1.9, 0.01, -1.39], ["Si", 1.89, 0.0, -1.41], ["Si", -0.03, 2.01, 1.26], ["Si", -0.02, -2.03, 1.25], ["Ge", 1.93, 1.92, 2.63], ["Ge", 1.93, -1.94, 2.64], ["Ge", -1.97, -1.94, 2.65], ["Ge", -1.97, 1.93, 2.66], ["Si", 3.85, -0.01, -0.06], ["Si", -3.88, 0.0, -0.05], ["Ge", 1.9, -1.96, -2.82], ["Ge", 1.91, 1.96, -2.83], ["Si", 0.0, 3.93, -0.12], ["Si", -0.01, -3.93, -0.14], ["Ge", -1.92, -1.96, -2.83], ["Ge", -1.92, 1.97, -2.83]], "+1": [["Si", -2.0, 0.01, -1.22], ["Si", 2.0, 0.0, -1.23], ["Si", -0.02, 1.93, 1.35], ["Si", 0.0, -1.95, 1.34], ["Ge", 1.92, -1.94, -2.67], ["Ge", 1.93, 1.94, -2.67], ["Ge", -1.94, -1.94, -2.69], ["Ge", -1.94, 1.96, -2.69], ["Ge", 1.93, 1.92, 2.74], ["Ge", 1.93, -1.94, 2.75], ["Ge", -1.94, -1.93, 2.76], ["Ge", -1.95, 1.93, 2.77], ["Si", 0.01, -3.9, -0.01], ["Si", -0.02, 3.9, 0.02], ["Si", 3.96, -0.01, 0.06], ["Si", -3.96, 0.01, 0.06]], "0": [["Si", 2.09, 0.0, -1.0], ["Si", -2.08, 0.01, -1.03], ["Si", -0.01, 1.85, 1.43], ["Si", 0.02, -1.87, 1.42], ["Ge", 1.95, -1.91, -2.5], ["Ge", 1.96, 1.92, -2.5], ["Ge", -1.96, -1.92, -2.54], ["Ge", -1.96, 1.93, -2.54], ["Si", -0.04, 3.87, 0.15], ["Si", 0.03, -3.88, 0.13], ["Ge", 1.92, 1.91, 2.86], ["Ge", -1.91, -1.92, 2.87], ["Ge", 1.93, -1.93, 2.86], ["Ge", -1.92, 1.92, 2.88], ["Si", -4.04, 0.01, 0.19], ["Si", 4.06, -0.01, 0.19]], "-1": [["Si", -2.03, 0.04, -1.11], ["Si", 2.04, 0.04, -1.09], ["Si", 0.0, 1.81, 1.45], ["Si", 0.02, -1.79, 1.48], ["Ge", 1.97, -1.89, -2.55], ["Ge", -1.96, -1.9, -2.57], ["Ge", 1.98, 1.94, -2.56], ["Ge", -1.97, 1.94, -2.58], ["Si", 0.02, -3.8, 0.14], ["Si", -0.02, 3.83, 0.15], ["Ge", -1.91, 1.94, 2.88], ["Ge", -1.91, -1.92, 2.89], ["Ge", 1.93, 1.95, 2.87], ["Ge", 1.94, -1.93, 2.89], ["Si", -3.97, 0.02, 0.15], ["Si", 4.0, 0.02, 0.15]]}}}, "notes": {"on all the methods": ["Charges from +2 to −4 were calculated, in a supercell of 48 atoms whose images lie 10.3 Å apart. There, at one mean-value k-point, away from Γ, VASP relaxed 66 defect structures with PBEsol, and then, with r²SCAN, the best at each charge that the defect held. A relaxation stops, often at its first step in the second functional, once it is predicted to gain under 4 meV more in the first or 8 meV in the second (16 after its first step), and that gain is counted. One that runs out of steps may have up to 50 meV left. The size correction (after Kumagai and Oba) uses a static permittivity of 12.4. Of the structures in PBEsol, 20 began from random distortions on the reported site, at charges of +2, +1, 0, −1 and −2. Where PBEsol left other forms near the best there, the lowest few were relaxed in r²SCAN too. That stage found no clearly lower state that is counted. Each of two sites of Si had its own search through the charges. The numbers here are for the site Si1, on which the defect costs least in r²SCAN, to within 0.1 eV, in mid-gap.", "The levels on the other site are only for information, and are from r²SCAN's energies in the first supercell, counted from HSE06's valence-band top. On Si2 it costs 0.34 eV more in mid-gap, and has (+1/0) at 0.33 eV; (0/−1) at 0.90 eV.", "An electron that might trap itself beside it wasn't sought.", "Only the nearest neighbours are listed, so longer bonds may be left out.", "An element's sites are numbered in the order in which the structure lists them.", "Every value leaves out spin–orbit coupling, which in r²SCAN narrows the host's gap by 0.04 eV (7%). It is strong in the 5d shell of Pt, so any level or spin that involves that shell is less sure.", "The host was relaxed with its symmetry kept. On a coarser k-mesh that both codes took, VASP's gap with the supercell's PAW files differs from our DFT code's in HSE06 by +0.010 eV (+1.1%), and in DD-RSH-CAM by +0.031 eV (+3.5%).", "DD-RSH-CAM's share of exact exchange comes from the electronic permittivity in r²SCAN, and wasn't made self-consistent. Fitted to the screening in the random-phase approximation on r²SCAN's bands, its inverse range is 1.23 Å⁻¹.", "The search can still miss a lower structure. In 91 settled defects of a random sample, twelve further random starting structures at each charge that they held lowered the least energy at some Fermi level by over 0.1 eV in 11, in r²SCAN's first supercell. The median of those falls was 0.4 eV (17% of the gap), and the largest 1.9 eV. Counting unstable charges too, 27 of 424 states fell by over 0.1 eV. This record's values include no such further random structures.", "To scale any error here, 0.1 eV is 11% of this crystal's gap in HSE06. The tests and other runs of ours that the methods' notes cite mostly used earlier builds of the programs."], "on r²SCAN": ["Aligned by the mean electrostatic potential, HSE06's valence-band top lies 0.23 eV below r²SCAN's, and its conduction-band bottom 0.12 eV above r²SCAN's, whose gap is 0.57 eV with the supercell's settings. Unless it is said below, a deep level stays put while those edges move, so its depth changes by that edge's shift.", "With r²SCAN, VASP also relaxed the states that are stable or nearly so in a larger supercell, of 96 atoms whose images lie 13.5 Å apart, and corrected them likewise. That changed their energies by +0.15 eV at +2, +0.26 eV at +1, +0.36 eV at 0 and +0.13 eV at −1. In that cell they and the perfect crystal were last relaxed with four k-points in place of one, which by itself changed their energies by up to 0.27 eV. The results include those changes, while the structures and the relaxation that follows a capture are the first cell's. Any other charge takes the change of the nearest one that was repeated. Counting from the valence-band top, the first cell alone gave (+1/0) at 0.23 eV. A still larger cell might move (+2/+1), (+1/0), (0/−1) and the formation energy by up to as much again, either way.", "At a charge of 0, it has 4 Si at 2.32 to 2.35 Å, where Si had 4 Si at 2.36 Å. At a charge of −1, with one unpaired electron and 38% of the atoms' spin on one Pt, it has 4 Si at 2.32 Å, where Si had 4 Si at 2.36 Å. At a charge of +1, with one unpaired electron and 34% of the atoms' spin on one Pt, it has 4 Si at 2.35 Å, where Si had 4 Si at 2.36 Å. At a charge of +2, it has 4 Si at 2.35 to 2.38 Å, where Si had 4 Si at 2.36 Å.", "These energies put the crystal 8 meV per atom above its competing phases of other formulas, which is within the functional's error, so it is taken as level with them, which narrows the chemical potentials' range or fixes them.", "At a charge of +1 the defect can capture an electron from the conduction-band bottom, which frees 0.59 eV. The atoms then move, by 2.6 amu^½ Å in mass-weighted distance, and give 0.19 eV to phonons. By the forces that set off that motion, the phonons' mean energy is 30 meV. Any error in HSE06's gap passes into these energies. This isn't the light of a transition within Pt's own d or f shells, which wasn't calculated. In our tests of an earlier version of this method in GaN, emission peaks were 0.15 to 0.9 eV too low, or 4 to 26% of its gap. In r²SCAN a larger supercell with four k-points makes the relaxation energy 42% lower. If the defect's level is nearly degenerate, those four can hide a real Jahn–Teller distortion, and that cell's value may itself be too low. Neither cell's value is known to be right. This capture's own is the first cell's, so it and the distance, Huang–Rhys factor, barrier and emission that go with it can't be trusted. The zero-phonon line doesn't depend on it.", "Where Pt has a partly filled d or f shell, its levels are less sure, since r²SCAN misplaces such a shell. That near the valence-band top, and at so high a charge, (+2/+1) may not lie in the gap at all, given the error of the correction for the cell's size.", "With the Fermi level at the valence-band top, the formation energy is 5.42 eV at a charge of −3 and 7.73 eV at −4. By these runs those charges are never stable, and in a larger cell the defect may not keep them.", "The level (+2/+1) lies inside r²SCAN's own valence band, and would leave the gap if it moved with that edge to HSE06's.", "The chemical potentials rest on energies at 0 K in r²SCAN, by our DFT code, of the elements, the host and any competing phases, each relaxed within its symmetry and searched for lower magnetic states in small cells. Those phases were picked from lists of known and predicted crystals by earlier calculations and learned potentials' estimates, so one may have been missed. Unmeasured cells that seem to be only the host with a little of the guest weren't counted."], "on HSE06": ["Our DFT code then relaxed the perfect cell and ten of the defect's structures in HSE06, on the same lattice. The perfect cell's atoms hardly moved. The valence-band top and the gap of 0.91 eV are HSE06's by our DFT code for the crystal's own cell, whose atoms were relaxed likewise, but on a k-mesh and with its symmetry kept. That narrowed the gap by 0.01 eV.", "At each structure's end our DFT code searched for a lower electronic state, with the net spin free. The atoms were held in that search, so it can miss a state that is lower only once they have moved. For the states that count it found none more than 0.03 eV lower.", "With r²SCAN, VASP also relaxed the states that are stable or nearly so in a larger supercell, of 96 atoms whose images lie 13.5 Å apart, and corrected them likewise. That changed their energies by +0.15 eV at +2, +0.26 eV at +1, +0.36 eV at 0 and +0.13 eV at −1. In that cell they and the perfect crystal were last relaxed with four k-points in place of one, which by itself changed their energies by up to 0.27 eV. HSE06 wasn't run in that cell, and its energies at those charges are given the same changes. A still larger cell might move a level by up to as much again, either way. Any other charge takes the change of the nearest one that was repeated.", "As the Fermi level rises through the gap, the defect's charge goes from +1 to 0, then −1. (+1/0) lies 0.22 eV above the valence-band top and 0.70 eV below the conduction-band bottom. (0/−1) lies 0.68 eV above the valence-band top and 0.24 eV below the conduction-band bottom.", "Counting from the valence-band top, the study from r²SCAN's energies, in HSE06's gap of 0.92 eV on r²SCAN's structure, has (+2/+1) at 0.03 eV; (+1/0) at 0.33 eV; (0/−1) at 0.72 eV.", "At a charge of 0, it has 4 Si at 2.32 to 2.35 Å, where Si had 4 Si at 2.36 Å. At a charge of +1, with one unpaired electron and 51% of the atoms' spin on one Pt and two Si, it has 4 Si at 2.35 Å, where Si had 4 Si at 2.36 Å. At a charge of −1, with one unpaired electron, it has 4 Si at 2.32 Å, where Si had 4 Si at 2.36 Å.", "The defect's own relaxation in HSE06 gained 0.00 eV at +2, 0.00 eV at +1, 0.01 eV at 0, 0.01 eV at −1, 0.01 eV at −2, 0.00 eV at −3 and 0.01 eV at −4.", "At a charge of −1 the defect can capture a hole from the valence-band top, which frees 0.68 eV. The atoms then move, by 1.9 amu^½ Å in mass-weighted distance, and give 0.14 eV to phonons, so the emission peaks at 0.54 eV. By the forces that set off that motion, the phonons' mean energy is 30 meV, and so the Huang–Rhys factor is 4.6. That makes the band 0.15 eV wide at half its height in the cold, and 0.21 eV at 300 K. The two states' parabolas cross 0.51 eV up, which is the classical barrier to capture without light. Any error in HSE06's gap passes into these energies. Stiff modes rule the phonons' mean energy, so the Huang–Rhys factor is a lower bound. This isn't the light of a transition within Pt's own d or f shells, which wasn't calculated. This hybrid's light, as it's calculated here, wasn't checked against measurement.", "Where Pt has a partly filled d or f shell, its levels are less sure, since its starting structures and spins come from semilocal functionals, and a hybrid too can misplace such a shell."], "on DD-RSH-CAM": ["Our DFT code then relaxed the perfect cell and ten of the defect's structures in DD-RSH-CAM, on the same lattice. The perfect cell's atoms hardly moved. The valence-band top and the gap of 0.86 eV are DD-RSH-CAM's by our DFT code for the crystal's own cell, whose atoms were relaxed likewise, but on a k-mesh and with its symmetry kept. That narrowed the gap by 0.03 eV. DD-RSH-CAM's share of exact exchange falls from 100% at short range to 8% at long range, which is the inverse of the crystal's electronic permittivity, and is half way between at 0.4 Å.", "At each structure's end our DFT code searched for a lower electronic state, with the net spin free. The atoms were held in that search, so it can miss a state that is lower only once they have moved. For the states that count it found none more than 0.03 eV lower.", "With r²SCAN, VASP also relaxed the states that are stable or nearly so in a larger supercell, of 96 atoms whose images lie 13.5 Å apart, and corrected them likewise. That changed their energies by +0.15 eV at +2, +0.26 eV at +1, +0.36 eV at 0 and +0.13 eV at −1. In that cell they and the perfect crystal were last relaxed with four k-points in place of one, which by itself changed their energies by up to 0.27 eV. DD-RSH-CAM wasn't run in that cell, and its energies at those charges are given the same changes. A still larger cell might move a level by up to as much again, either way. Any other charge takes the change of the nearest one that was repeated.", "As the Fermi level rises through the gap, the defect's charge goes from +1 to 0, then −1. (+1/0) lies 0.22 eV above the valence-band top and 0.65 eV below the conduction-band bottom. (0/−1) lies 0.68 eV above the valence-band top and 0.18 eV below the conduction-band bottom.", "Counting from the valence-band top, the study from r²SCAN's energies, in HSE06's gap of 0.9 eV, has (+2/+1) at 0.03 eV; (+1/0) at 0.33 eV; (0/−1) at 0.72 eV. That puts (+2/+1) 0.89 eV, (+1/0) 0.59 eV and (0/−1) 0.21 eV below HSE06's conduction-band bottom.", "At a charge of 0, it has 4 Si at 2.33 Å, where Si had 4 Si at 2.36 Å. At a charge of +1, with one unpaired electron and 49% of the atoms' spin on one Pt and two Si, it has 4 Si at 2.35 Å, where Si had 4 Si at 2.36 Å. At a charge of −1, with one unpaired electron, it has 4 Si at 2.31 Å, where Si had 4 Si at 2.36 Å.", "The defect's own relaxation in DD-RSH-CAM gained 0.00 eV at +2, 0.01 eV at +1, 0.01 eV at 0, 0.01 eV at −1, 0.01 eV at −2, 0.01 eV at −3 and 0.01 eV at −4.", "At a charge of +1 the defect can capture an electron from the conduction-band bottom, which frees 0.65 eV. The atoms then move, by 2.9 amu^½ Å in mass-weighted distance, and give 0.19 eV to phonons. By the forces that set off that motion, the phonons' mean energy is 29 meV. Any error in DD-RSH-CAM's gap passes into these energies. This isn't the light of a transition within Pt's own d or f shells, which wasn't calculated. This hybrid's light, as it's calculated here, wasn't checked against measurement. In r²SCAN a larger supercell with four k-points makes the relaxation energy 42% lower. If the defect's level is nearly degenerate, those four can hide a real Jahn–Teller distortion, and that cell's value may itself be too low. Neither cell's value is known to be right. This capture's own is the first cell's, so it and the distance, Huang–Rhys factor, barrier and emission that go with it can't be trusted. The zero-phonon line doesn't depend on it.", "Where Pt has a partly filled d or f shell, its levels are less sure, since its starting structures and spins come from semilocal functionals, and a hybrid too can misplace such a shell."]}, "run_times": ["HSE06 single point, with a search for lower states, in our DFT code, 2 runs (48 atoms): 103 to 150 s each on 8 vCPUs (Intel Xeon).", "HSE06 relaxation, with a search for lower states, in our DFT code, 11 runs (48 atoms): 117 to 1,422 s each on 8 vCPUs (AMD EPYC, Intel Xeon).", "HSE06 band edges of the host in our DFT code, 2 runs (4 atoms): 7 to 33 s each on 16 vCPUs (Intel Xeon).", "HSE06 relaxation of the host's own cell in our DFT code (4 atoms): 11 s on 8 vCPUs (Intel Xeon).", "DD-RSH-CAM single point, with a search for lower states, in our DFT code, 2 runs (48 atoms): 78 to 131 s each on 8 vCPUs (Intel Xeon).", "DD-RSH-CAM relaxation, with a search for lower states, in our DFT code, 11 runs (48 atoms): 64 to 910 s each on 8 vCPUs (AMD EPYC, Intel Xeon).", "DD-RSH-CAM band edges of the host in our DFT code, 2 runs (4 atoms): 8 to 38 s each on 16 vCPUs (Intel Xeon).", "DD-RSH-CAM relaxation of the host's own cell in our DFT code (4 atoms): 11 s on 8 vCPUs (AMD EPYC).", "HSE06 single point of a reference in our DFT code, 2 runs (1 to 2 atoms): 7 to 9 s each on 8 vCPUs (AMD EPYC).", "r²SCAN single point, with a search for lower states, in our DFT code, 5 runs (48 atoms): 34 to 144 s each on 8 vCPUs (AMD EPYC, Intel Xeon).", "r²SCAN single point of a reference in our DFT code, 2 runs (1 to 2 atoms): 2 to 3 s each on 8 vCPUs (AMD EPYC).", "G₀W₀ of the host in our DFT code (4 atoms): 7 s on 16 vCPUs (AMD EPYC).", "G₀W₀ of a doped supercell in our DFT code, 2 runs (48 atoms): 49 to 120 s each on 16 vCPUs (Intel Xeon)."]}